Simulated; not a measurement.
{"formula": "K2Ag2GeS4", "space_group": "Fddd", "property": "band gap", "method": {"name": "HSE06, without phonons or spin–orbit coupling, but for the values that name the coupling", "program": "dft", "known_error": "In our tests on 80 compounds of Cu or Ag, HSE06 missed the measured gap by 0.35 eV on average, and was usually too narrow."}, "notes": ["The remaining notes are on the crystal's structure and ground state.", "The crystal's relaxation began in space group C2/c with 18 atoms in the primitive cell, and ended within 0.03 Å of the higher symmetry of space group Fddd."], "values": {"band_gap_eV": 2.8, "gap_type": "direct", "valence_top_at": "Γ", "conduction_bottom_at": "Γ", "least_direct_gap_eV": 2.8, "band_gap_with_spin_orbit_eV": 2.79}, "structure": {"origin_choice": 2, "cell": {"a": 6.378, "b": 13.378, "c": 21.075}, "sites": [["K", "16g", 0.125, 0.125, 0.3123], ["Ag", "16g", 0.125, 0.125, 0.5516], ["Ge", "8a", 0.125, 0.125, 0.125], ["S", "32h", 0.0668, 0.273, 0.4357]], "relaxed_in": "r²SCAN", "starting_structure": "a measured one from the Crystallography Open Database"}, "ground_state": {"method": "r²SCAN", "program": "dft", "energy_above_hull_meV_per_atom": 0, "band_gap_eV": 2.14, "magnetic_order": "none"}, "notes_on_the_results": {"notes": ["The gap with spin–orbit coupling is HSE06's, less the 0.01 eV that the coupling takes from the gap in r²SCAN on this structure."]}, "run_times": {"this_property": ["HSE06 single point with band energies (18 atoms, 24 k-points, bands at 4 k-points): 44 s on 16 vCPUs (AMD EPYC).", "r²SCAN+SOC single point with band energies (18 atoms, 24 k-points, with a search for the band edges over many further k-points): 29 s on 16 vCPUs (AMD EPYC).", "Together these used 19 vCPU-minutes.", "Of these, the runs added for a study of the band edges with spin–orbit coupling (methods run: r²SCAN+SOC) used 7.7 vCPU-minutes.", "A calculation may also rest on runs that weren't added for it."]}}